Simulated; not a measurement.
{"formula": "K4ZnAs2", "space_group": "R-3m", "property": "point defect", "of": {"defect": "Dy on Zn's site"}, "method": {"name": "r²SCAN+rVV10 supercell at one k-point, searched from several starting structures in PBEsol, corrected for its size, and set against HSE06's band edges, with the 4f electrons of Dy held in the core, as many as Dy³⁺ has", "program": "VASP 6.6.1, with our DFT code for the band edges and the permittivity, and pydefect 0.10.1 for the correction", "known_error": "This sort of defect wasn't checked systematically, but donors' levels deeper than 0.1 eV were 0.4 eV from measured ones on average, and anion vacancies' 0.6 eV; any level at which the 4f shell of Dy gains or loses an electron is missing, and so is any charge that needs one; formation energies were 0.5 eV off for Schottky and Frenkel pairs, nearly all in halides, and a like calculation of neutral oxygen vacancies was 0.8 eV off."}, "notes": ["Charges from +1 to −1 were calculated, in a supercell of 56 atoms whose images lie 11.4 Å apart. There, at one mean-value k-point, away from Γ, VASP relaxed seven defect structures with PBEsol, and then, with r²SCAN+rVV10, the best at each charge that the defect held. A relaxation stops, often at its first step in the second functional, once it is predicted to gain under 4 meV more in the first or 8 meV in the second, and that gain is counted. One that runs out of steps may have up to 50 meV left. The size correction (after Kumagai and Oba) uses a static permittivity of 6.4 to 10.3 by axis.", "Only the nearest neighbours are listed, so longer bonds may be left out.", "The remaining notes are on the crystal's structure and ground state.", "The gap in r²SCAN+rVV10 is typically 20 to 30% too narrow, by our tests."], "caution": "Some of these results are doubtful; see the notes after them.", "structure": {"cell": {"a": 5.69, "c": 26.706}, "sites": [["K", "6c", 0, 0, 0.2085], ["K", "6c", 0, 0, 0.3829], ["Zn", "3a", 0, 0, 0], ["As", "6c", 0, 0, 0.0854]], "relaxed_in": "r²SCAN+rVV10", "starting_structure": "a measured one from the Crystallography Open Database"}, "values": {"stable_charges": null, "transition_levels": null, "formation_energy_with_fermi_level_at_valence_band_top_eV": null, "formation_energy_with_fermi_level_in_mid_gap_eV": null}, "ground_state": {"method": "r²SCAN+rVV10", "program": "our DFT code", "energy_above_hull_meV_per_atom": 0, "magnetic_order": "none"}, "notes_on_the_results": {"notes": ["The band edges are HSE06's, by our DFT code, 1.4 eV apart. Aligned by the mean electrostatic potential, HSE06's valence-band top lies 0.21 eV below r²SCAN+rVV10's, and its conduction-band bottom 0.13 eV above r²SCAN+rVV10's, whose gap is 1.09 eV with the supercell's settings. Unless it is said below, a deep level stays put while those edges move, so its depth changes by that edge's shift.", "The defect's levels aren't settled, since at a charge of +1 the whole cell rearranged. Started from the same rearrangement, the perfect supercell gains nothing that matters in PBEsol, so the rearrangement is the defect's own, and reaches too far for this cell.", "The study goes on without counting those runs of the defect, so none of the numbers below is settled. That leaves no calculated state at a charge of +1, though one there may be stable. It may lie far lower, so any formation energy below may be far too high, and any charge beyond those that were calculated is a guess. The states that are counted give no level in the gap.", "At a charge of 0, with one unpaired electron and 64% of the atoms' spin on one Dy, it has 2 As at 2.66 to 2.73 Å, where Zn had 2 As at 2.28 Å, and lies 1.5 Å off the site, and one K atom has moved 2.3 Å away from the defect's site.", "Formation energy, not settled: 2.63 eV with the Fermi level in mid-gap (2.63 eV at the valence-band top and 2.63 eV at the conduction-band bottom), under the conditions of growth that favour the defect most, with chemical potentials, counted from the elements at 0 K, of −1.80 eV for Dy and −0.25 eV for Zn, in equilibrium with elemental K, solid K₃As from the Materials Project and solid DyAs from the Materials Project.", "At a charge of +1 at least one starting structure didn't settle, or rearranged the whole cell, and is left out. The 4f electrons of Dy are held in the core, so any band edge, level or trapping that they would bring is left out.", "These further numbers aren't settled. A state at a charge of +1 isn't counted, since the whole cell rearranged. If it is counted, then by r²SCAN+rVV10's own states, at +1, 0 and −1, the charge is +1 throughout the gap. The formation energy in mid-gap is then 1.31 eV, under the conditions of growth that favour the defect most."]}, "run_times": {"this_property": ["Our DFT code, r²SCAN single point, 2 runs (7 atoms): 5 s (32 k-points) and 8 s (196 k-points) on 4 vCPUs (AMD EPYC).", "Our DFT code, r²SCAN single point with band energies, 3 runs (7 atoms, 32 k-points): from 6 s (bands at 12 k-points) to 10 s (bands at 47 k-points) on 4 vCPUs (AMD EPYC), summing to 23 s.", "Our DFT code, HSE06 single point (7 atoms, 64 k-points): 46 s on 16 vCPUs (AMD EPYC).", "Our DFT code, r²SCAN single point with band energies (7 atoms, 108 k-points, bands at 4 k-points): 6 s on 4 vCPUs (AMD EPYC).", "Our DFT code, r²SCAN DFPT Γ-point phonons, permittivity and Born charges with their ground state (7 atoms, 108 k-points, further k-points of its own for the field's response): 30 s on 16 vCPUs (AMD EPYC).", "pydefect, finite-size charge corrections, 7 runs: 2 to 3 s each on 4 vCPUs (Intel Xeon), summing to 15 s.", "Its runs, timed or not, include those on the perfect crystal, and any on an element, but not those behind its hull of competing phases."]}}